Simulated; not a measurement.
{"formula": "CsGdCdSe3", "space_group": "Cmcm", "property": "relaxed structure and ground state", "method": {"name": "PBEsol", "program": "dft", "in_general": "The crystal is relaxed with density functional theory in a plane-wave PAW code, using PBEsol, a GGA functional, with spin. DFT starts from a learned potential's guess (PET-MAD or PET-OMat) where that lies near the starting structure, and from the starting structure too where the guess goes far. A few collinear magnetic orders are tried wherever a moment survives, and the relaxation keeps the starting symmetry unless such an order lowers it. All this is at 0 K, for perfectly ordered crystals, without zero-point energy, spin–orbit coupling, a Hubbard U or long-range dispersion forces."}, "structure": {"cell": {"a": 4.254, "b": 15.827, "c": 11.039}, "sites": [["Cs", "4c", 0, 0.2551, 0.25], ["Gd", "4a", 0, 0, 0], ["Cd", "4c", 0, 0.5387, 0.25], ["Se", "4c", 0, 0.9374, 0.25], ["Se", "8f", 0, 0.3798, 0.5469]], "relaxed_in": "PBEsol", "starting_structure": "a measured one from the Crystallography Open Database", "before_relaxation": {"space_group": "Cmcm", "cell": {"a": 4.278, "b": 15.832, "c": 11.155}, "sites": [["Cs", "4c", 0, 0.2577, 0.25], ["Gd", "4a", 0, 0, 0], ["Cd", "4c", 0, 0.5417, 0.25], ["Se", "4c", 0, 0.9404, 0.25], ["Se", "8f", 0, 0.3786, 0.5471]]}}, "values": {"volume_Å3_per_atom": 30.97, "density_g_per_cm3": 5.71, "formation_energy_eV_per_atom": -1.374, "band_gap_eV": 1.51, "least_direct_gap_eV": 1.51, "magnetic_order": "antiferromagnetic", "net_spin_moment_μB_per_formula_unit": 0.0, "largest_atomic_spin_moment_μB": 6.88}, "measured": ["Measured at 153 K: a = 4.278 Å, b = 15.832 Å and c = 11.155 Å (Mitchell et al., Inorganic Chemistry, 2003; COD 4313792). The relaxed volume is 1.6% smaller. In the measured cell, the relaxed fractional coordinates put every atom within 0.05 Å of its measured place."], "notes_on_the_results": {"notes": ["Relaxed CsGdCdSe₃: space group Cmcm, 12 atoms in the primitive cell, 30.97 Å³ per atom, 5.71 g/cm³", "Neighbours: Cs has 8 Se (2 at 3.58, 4 at 3.76 and 2 at 3.83 Å). Gd has 6 Se (4 at 2.90 and 2 at 2.93 Å) [GdSe₆ octahedron, angles 86 to 94°]. Cd has 4 Se (2 at 2.59 and 2 at 2.66 Å) [CdSe₄ tetrahedron, angles 106 to 120°]. Se1 has 2 Cd at 2.66 Å (106° apart), 2 Gd at 2.93 Å and 2 Cs at 3.58 Å. Se2 has 1 Cd at 2.59 Å, 2 Gd at 2.90 Å and 3 Cs (2 at 3.76 and 1 at 3.83 Å). The shortest Gd–Cd distance is 3.54 Å.", "Formation energy: −1.374 eV per atom, from bcc Cs (space group Im-3m), hcp Gd (space group P6_3/mmc, antiferromagnetic in PBEsol, unlike the real metal), hcp Cd (space group P6_3/mmc) and trigonal Se (space group P3_121).", "Magnetism: antiferromagnetic, with no net moment. Spins are opposed in all of the Gd–Gd pairs at 4.25 Å and in all at 5.52 Å. The spins form alternating (112) layers, 3.3 Å apart. The pairs that Se bridges at over 140° are Gd–Se–Gd at 5.52 Å (141°), all opposed. The moments within atomic spheres, whose radii are about 0.4 of each atom's shortest bond and so grow with it, are Gd ±6.88 μB.", "This is the lowest state found from nine collinear starts. On the structure relaxed from parallel spins, rougher runs with fewer k-points give the states these energies in meV per Gd, by the share of Gd–Gd pairs that are opposed: this order (all at 4.25 Å, all at 5.52 Å and half at 8.19 Å), −5.2; all at 4.25 Å, half at 5.52 Å and half at 8.19 Å, −4.4; all at 4.25 Å, none at 5.52 Å and half at 8.19 Å, −3.8; none at 4.25 Å, all at 5.52 Å and none at 8.19 Å, −1.5; parallel, 0. With the full k-points, and relaxed only where that promised a gain, this state lies 4.5 meV per Gd below parallel spins. This order promised next to none, so its structure is the one to which the parallel start relaxed. The list leaves out further states, from −1.5 up.", "Band gap (PBEsol): 1.51 eV, direct. That is in the zone of the magnetic cell, which is twice as large as the crystal's primitive cell and folds its bands."]}, "run_times": {"this_calculation": ["PBEsol single point, 15 runs (spin-polarised): from 8 s (12 atoms, 20 k-points, light settings) to 30 s (12 atoms, 144 k-points) on 4 vCPUs (AMD EPYC), summing to 3.8 min.", "PBEsol single point (24 atoms, 72 k-points, spin-polarised): 31 s on 16 vCPUs (AMD EPYC).", "PBEsol relaxation (12 atoms, 24 k-points, spin-polarised, 7 steps): 29 s on 4 vCPUs (AMD EPYC).", "PBEsol single point with band energies, 2 runs (24 atoms, 72 k-points, spin-polarised): 69 s (bands at 30 k-points) and 2.8 min (bands at 50 k-points) on 16 vCPUs (Intel Xeon).", "Together these used 88 vCPU-minutes."]}}